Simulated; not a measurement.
{"formula": "Mn6O5F7", "space_group": "P1", "property": "band gap", "method": {"name": "HSE06, without phonons or spin–orbit coupling", "program": "dft", "known_error": "In our tests on 44 magnetic insulators of 3d metals, HSE06 missed the measured gap, mostly an edge of absorption, by 0.7 eV on average, and was usually too wide."}, "notes": ["Whether the gap is direct is judged in the zone of the magnetic cell, which is twice as large as the crystal's primitive cell and folds its bands.", "The remaining notes are on the crystal's structure and ground state.", "r²SCAN+U can choose the wrong magnetic order, or give one to a crystal that really has none."], "caution": "The crystal's structure or ground state is in some doubt; see the notes after the results.", "values": {"band_gap_eV": 2.01, "gap_type": "indirect", "least_direct_gap_eV": 2.04, "sizes_of_the_largest_moments_within_atomic_spheres_μB": {"Mn": 4.05, "F": 0.13}}, "structure": {"cell": {"a": 4.731, "b": 5.68, "c": 7.786, "alpha": 85.39, "beta": 86.11, "gamma": 84.27}, "sites": [["Mn", "1a", 0, 0, 0], ["Mn", "1a", 0.0113, 0.6765, 0.3167], ["Mn", "1a", 0.021, 0.334, 0.6511], ["Mn", "1a", 0.5267, 0.1532, 0.3304], ["Mn", "1a", 0.5338, 0.837, 0.642], ["Mn", "1a", 0.6029, 0.511, 0.991], ["O", "1a", 0.3208, 0.1243, 0.5536], ["O", "1a", 0.7309, 0.1979, 0.1144], ["O", "1a", 0.7309, 0.8737, 0.4256], ["O", "1a", 0.7344, 0.5527, 0.7397], ["O", "1a", 0.8576, 0.7206, 0.1015], ["F", "1a", 0.1825, 0.2823, 0.8885], ["F", "1a", 0.2155, 0.6228, 0.532], ["F", "1a", 0.2585, 0.9502, 0.2143], ["F", "1a", 0.3162, 0.8069, 0.8725], ["F", "1a", 0.3204, 0.4557, 0.2272], ["F", "1a", 0.8085, 0.0518, 0.76], ["F", "1a", 0.8294, 0.3674, 0.4293]], "relaxed_in": "r²SCAN+U (U = 1.7 eV on Mn)", "starting_structure": "a calculated one from the Materials Project"}, "ground_state": {"method": "r²SCAN+U", "program": "dft", "energy_above_hull_meV_per_atom": 45, "band_gap_eV": 0.78, "magnetic_order": "antiferromagnetic"}, "notes_on_the_results": {"notes": ["The remaining notes are on the crystal's structure and ground state.", "Another structure of this formula, one from the Materials Project in space group C2, lies 7 meV per atom below the crystal."]}, "run_times": {"this_property": ["HSE06 single point with band energies (36 atoms, 18 k-points, bands at 6 k-points, spin-polarised): 4.0 min on 16 vCPUs (Intel Xeon)."]}}